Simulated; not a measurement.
{"formula": "InTiPSe5", "space_group": "C2/m", "property": "electric field gradients and quadrupole couplings", "method": {"name": "r²SCAN+rVV10", "program": "dft", "known_error": "In our tests on 74 crystals, 83 quadrupole couplings of various elements lay typically 10% from the measured ones, and within 25% four times in five, though small ones can be far off."}, "notes": ["The gradients are for atoms at rest. Vzz is the tensor's principal value of largest size. A coupling is the size of eQVzz/h, for the isotope's tabulated quadrupole moment Q (Stone, IAEA, INDC(NDS)-0833, 2021). A site's number counts its element's sites in the structure's order.", "Spin–orbit coupling is left out, which can move the gradients at and beside In. In our tests it moved some heavy elements' by next to nothing, and Bi's in Bi₂Se₃ by over half."], "caution": "Some of these results are doubtful; see the notes after them.", "values": {"sites": {"In": {"Vzz_1e21_V_per_m2": -4.14, "asymmetry": 0.82, "Vzz_axis": "at 59° to its shortest bond (to Se)", "isotope": "115In", "quadrupole_coupling_size_MHz": 77.3, "highest_NQR_line_MHz": 12.1}, "Ti": {"Vzz_1e21_V_per_m2": -1.86, "asymmetry": 0.04, "isotope": "49Ti", "quadrupole_coupling_size_MHz": 11.1, "highest_NQR_line_MHz": 2.38}, "P": {"Vzz_1e21_V_per_m2": -2.03, "asymmetry": 0.56}, "Se1": {"Vzz_1e21_V_per_m2": 8.69, "asymmetry": 0.26}, "Se2": {"Vzz_1e21_V_per_m2": 41.9, "asymmetry": 0.12}, "Se3": {"Vzz_1e21_V_per_m2": 35.2, "asymmetry": 0.09}, "Se4": {"Vzz_1e21_V_per_m2": 37.6, "asymmetry": 0.18}}}, "structure": {"cell": {"a": 18.548, "b": 7.235, "c": 6.534, "beta": 100.62}, "sites": [["In", "4i", 0.2023, 0, 0.2139], ["Ti", "4g", 0, 0.228, 0], ["P", "4i", 0.3615, 0, 0.7632], ["Se", "4i", 0.0681, 0, 0.8356], ["Se", "4i", 0.2446, 0, 0.7063], ["Se", "4i", 0.4128, 0, 0.1032], ["Se", "8j", 0.0859, 0.2556, 0.3557]], "relaxed_in": "r²SCAN+rVV10", "starting_structure": "a calculated one from the Open Quantum Materials Database"}, "ground_state": {"method": "r²SCAN+rVV10", "program": "dft", "energy_above_hull_meV_per_atom": 135, "magnetic_order": "none"}, "notes_on_the_results": {"notes": ["By Löwdin's projections, In's p orbital along the axis of Vzz holds 0.39 electrons, and the two across it 0.32 each on average. These counts move charge from anions to cations, so they compare only between sites with like neighbours, and to about 0.03 electron. In our tests an imbalance of under 0.2 electron followed the gradient poorly.", "Where the asymmetry is near 1, Vzz's sign and axis say little.", "The remaining notes are on the crystal's structure and ground state.", "The crystal's strongest bonds, judged by their lengths, formed layers before its relaxation, and now form a three-dimensional network.", "In r²SCAN+rVV10, a gap as narrow as this crystal's is often half the real one, or less."]}, "run_times": {"this_property": ["r²SCAN+rVV10 single point with electric field gradients (16 atoms, 96 k-points): 23 s on 16 vCPUs (AMD EPYC).", "r²SCAN+rVV10 single point (16 atoms, 96 k-points): 29 s on 16 vCPUs (Intel Xeon).", "Together these used 14 vCPU-minutes."]}}